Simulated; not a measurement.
{"formula": "YRh4GaSn2", "space_group": "R-3m", "property": "Bader charges", "method": {"name": "r²SCAN, with Bader's analysis of the density", "program": "our DFT code", "known_error": "In our tests on over 100 crystals, our DFT code's and VASP's mean charges of an element differed by 0.01 e in the median, and by about 0.3 e at most, in perchlorates, where our DFT code's match a calculation with all the electrons."}, "notes": ["Sites are numbered by element in the order of the structure's list, and are given only where an element's atoms differ by 0.05 e or more.", "A Bader charge is not an oxidation state: in a salt it's usually smaller, and in an alloy it also counts how the atoms share the space.", "Our own script averages the atoms' charges, and gives any maximum of the density on a bond between two like atoms of a non-metal or metalloid to those atoms.", "Electrons between the atoms, as in an electride, count as an atom's unless the density has a maximum there.", "The values leave out spin–orbit coupling."], "values": {"mean_charges_e": {"Y": 1.72, "Rh": -0.82, "Ga": 0.65, "Sn": 0.45}, "charges_of_unlike_sites_e": {"Rh1": -0.61, "Rh2": -1.03}, "mean_basin_volumes_Å3": {"Y": 14.2, "Rh": 18.9, "Ga": 11.5, "Sn": 17.6}}, "structure": {"cell": {"a": 4.496, "c": 23.403}, "sites": [["Y", "3a", 0, 0, 0], ["Rh", "6c", 0, 0, 0.1319], ["Rh", "6c", 0, 0, 0.3968], ["Ga", "3b", 0, 0, 0.5], ["Sn", "6c", 0, 0, 0.2496]], "relaxed_in": "r²SCAN", "starting_structure": "a calculated one from the Alexandria database"}, "ground_state": {"method": "r²SCAN", "program": "our DFT code", "energy_above_hull_meV_per_atom": 67, "magnetic_order": "none"}, "run_times": {"this_property": ["Our DFT code, r²SCAN single point with Bader charges (8 atoms, 864 k-points): 31 s on 4 vCPUs (AMD EPYC)."]}}